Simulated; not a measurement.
{"formula": "RaFeO2Br", "space_group": "Cmcm", "property": "effective masses", "method": {"name": "r²SCAN+U without spin–orbit coupling or phonons, as the bare bands' conductivity masses, averaged over each edge's carriers at 300 K", "program": "The DFT code and BoltzTraP2 26.3.1", "known_error": "We have no test on magnets, whose masses depend strongly on the functional and the U."}, "notes": ["A carrier's mass is the harmonic mean over directions.", "The distance to the next band is the least at one k-point, among the states within 0.1 eV of the edge.", "The moments are held in their order, which a real crystal may have lost at 300 K. Another order, even of nearly the same energy, can halve or double a heavy mass.", "Values are capped at 50 mₑ. A heavier mass is only rough, and the interpolation's noise can make it far too light.", "These masses can depend strongly on the U, and with the same U two codes differed by a quarter in one of our tests. Real carriers in such a crystal may hop as small polarons, which are left out.", "The remaining notes are on the crystal's structure and ground state.", "Nearly all the compounds of Ra from which the hull is built are copies of like elements' compounds, so a missing competing phase is likelier than usual.", "In our tests on oxides, the gap in r²SCAN with a U missed measured ones by 0.5 eV on average, and was about as often too wide as too narrow.", "r²SCAN+U can choose the wrong magnetic order, or give one to a crystal that really has none."], "caution": "Some of these results are doubtful; see the notes after them.", "structure": {"cell": {"a": 6.34, "b": 13.094, "c": 5.658}, "sites": [["Ra", "4c", 0, 0.1154, 0.25], ["Fe", "4c", 0, 0.5121, 0.25], ["O", "8e", 0.2894, 0, 0], ["Br", "4c", 0, 0.7239, 0.25]], "relaxed_in": "r²SCAN+U (U = 2.5 eV on Fe)", "starting_structure": "a guess, made by putting other elements into a known structure and scaling its cell"}, "values": {"electron_mass_mₑ": 2.6, "electron_masses_by_direction_mₑ": {"along c": 0.97, "along a": 8.5, "along b": "over 50"}, "electron_density_of_states_mass_mₑ": 4.0, "effective_density_of_conduction_states_at_300_K_per_cm3": 2e+20, "distance_to_the_next_conduction_band_of_its_spin_eV": 0.06, "hole_mass_mₑ": 1.7, "hole_masses_by_direction_mₑ": {"along c": 0.57, "along a": "over 50", "along b": "over 50"}, "hole_density_of_states_mass_mₑ": 5.0, "effective_density_of_valence_states_at_300_K_per_cm3": 2.8e+20, "distance_to_the_next_valence_band_of_its_spin_eV": 0.53}, "ground_state": {"method": "r²SCAN+U", "program": "dft", "energy_above_hull_meV_per_atom": 198, "magnetic_order": "antiferromagnetic", "kind_of_order_is_decided_in_this_method": false}, "notes_on_the_results": {"notes": ["Electrons: 0.97 mₑ along c, 8.48 along a and 2100 along b, with a harmonic mean of 2.62. Their density-of-states mass, with all bands and valleys, is 4.03 mₑ. At the edge's own wavevector, the next band of its spin lies 0.20 eV higher. Among the states within 0.1 eV of the edge, that vertical distance falls to about 0.06 eV.", "Holes: 0.57 mₑ along c, 83 along a and 28000 along b, with a harmonic mean of 1.70. Their density-of-states mass, with all bands and valleys, is 4.98 mₑ. At the edge's own wavevector, the next band of its spin lies 0.68 eV lower. Among the states within 0.1 eV of the edge, that vertical distance falls to about 0.53 eV.", "The gap of these bands, 0.75 eV, is well under HSE06's, 1.74, but HSE06 can overstate the gaps of such compounds, so either may be the nearer.", "The magnetic cell is twice as large as the crystal's primitive cell. That folds the bands, so the next band can be the same one, brought from another wavevector.", "The remaining notes are on the crystal's structure and ground state.", "The magnetic order is undecided, since the lowest states are too close to rank with confidence."]}, "run_times": {"this_property": ["r²SCAN+U single point with band energies, 6 runs (20 atoms, 80 k-points, spin-polarised): from 33 s (bands at 2 k-points) to 7.5 min (bands at 244 k-points) on 16 vCPUs (Intel Xeon), summing to 18 min.", "BoltzTraP2, band interpolation and Boltzmann transport (20 atoms, 8 bands, 376 irreducible k-points): 7 s on 4 vCPUs (Intel Xeon).", "Together these used 4.9 vCPU-hours."]}}